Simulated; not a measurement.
{"formula": "Mn2Al3Si3O11(OH)3", "space_group": "P2_1/m", "property": "relaxed structure and ground state", "method": {"name": "LDA", "program": "dft", "in_general": "The crystal is relaxed with density functional theory in a plane-wave PAW code, using LDA, the local density approximation, with spin. DFT starts from a learned potential's guess (PET-MAD or PET-OMat) where that lies near the starting structure, and from the starting structure too where the guess goes far. A few collinear magnetic orders are tried wherever a moment survives, and the relaxation keeps the starting symmetry unless such an order lowers it. All this is at 0 K, for perfectly ordered crystals, without zero-point energy, spin–orbit coupling, a Hubbard U or long-range dispersion forces.", "caveats": ["Its PAW files were made for PBE, and in tests two programs' LDA formation energies typically differed by 0.01 eV per atom, and by 0.02 in oxides.", "This is ideal sursassite. The mineral also holds some Ca, Mg and Fe."]}, "structure": {"cell": {"a": 8.539, "b": 5.686, "c": 9.507, "beta": 109.13}, "sites": [["Mn", "2e", 0.246, 0.25, 0.3318], ["Mn", "2e", 0.3339, 0.25, 0.6861], ["Al", "2a", 0, 0, 0], ["Al", "2b", 0.5, 0, 0], ["Al", "2c", 0, 0, 0.5], ["H", "2e", 0.0605, 0.25, 0.7435], ["H", "2e", 0.2165, 0.25, 0.9741], ["H", "2e", 0.4442, 0.25, 0.182], ["Si", "2e", 0.6532, 0.25, 0.4853], ["Si", "2e", 0.7075, 0.25, 0.8049], ["Si", "2e", 0.8059, 0.25, 0.1949], ["O", "2e", 0.0588, 0.25, 0.6342], ["O", "2e", 0.0915, 0.25, 0.9229], ["O", "2e", 0.4083, 0.25, 0.0668], ["O", "2e", 0.4872, 0.25, 0.346], ["O", "2e", 0.573, 0.25, 0.8952], ["O", "2e", 0.5849, 0.25, 0.6299], ["O", "2e", 0.9079, 0.25, 0.0774], ["O", "2e", 0.953, 0.25, 0.3605], ["O", "4f", 0.1837, 0.513, 0.1727], ["O", "4f", 0.2304, 0.5119, 0.5024], ["O", "4f", 0.3105, 0.5201, 0.8291]], "relaxed_in": "LDA", "starting_structure": "a measured one from the Crystallography Open Database", "before_relaxation": {"space_group": "P2_1/m", "cell": {"a": 8.709, "b": 5.794, "c": 9.779, "beta": 108.95}, "sites": [["Mn", "2e", 0.2283, 0.25, 0.3252], ["Mn", "2e", 0.33, 0.25, 0.6869], ["Al", "2a", 0, 0, 0], ["Al", "2b", 0.5, 0, 0], ["Al", "2c", 0, 0, 0.5], ["H", "2e", 0.06, 0.25, 0.731], ["H", "2e", 0.2068, 0.25, 0.966], ["H", "2e", 0.44, 0.25, 0.176], ["Si", "2e", 0.6545, 0.25, 0.4941], ["Si", "2e", 0.7065, 0.25, 0.8067], ["Si", "2e", 0.8072, 0.25, 0.1917], ["O", "2e", 0.0627, 0.25, 0.631], ["O", "2e", 0.0879, 0.25, 0.9272], ["O", "2e", 0.4152, 0.25, 0.0706], ["O", "2e", 0.4888, 0.25, 0.3565], ["O", "2e", 0.5714, 0.25, 0.8935], ["O", "2e", 0.5893, 0.25, 0.6366], ["O", "2e", 0.9141, 0.25, 0.0807], ["O", "2e", 0.9487, 0.25, 0.3515], ["O", "4f", 0.1858, 0.5177, 0.1668], ["O", "4f", 0.2399, 0.5132, 0.4995], ["O", "4f", 0.3093, 0.5246, 0.837]]}}, "values": {"volume_Å3_per_atom": 8.72, "density_g_per_cm3": 3.82, "formation_energy_eV_per_atom": -2.608, "band_gap_eV": 2.01, "least_direct_gap_eV": 2.01, "magnetic_order": "antiferromagnetic", "net_spin_moment_μB_per_formula_unit": 0.0, "largest_atomic_spin_moment_μB": 4.06}, "measured": ["The calculation began from the structure of COD 9013690 (Nagashima et al., American Mineralogist, 2009, doi:10.2138/am.2009.3223)."], "notes_on_the_results": {"notes": ["Relaxed Mn₂Al₃Si₃O₁₁(OH)₃: space group P2_1/m, 50 atoms in the primitive cell, 8.72 Å³ per atom, 3.82 g/cm³", "Neighbours: Mn1 has 6 O (5 at 2.02 to 2.24 and 1 at 2.60 Å) [MnO₆ octahedron, uneven bonds, angles 69 to 105°; 3 more O at 3.10 to 3.16 Å]. Mn2 has 7 O at 2.10 to 2.37 Å. Al1 and Al2 have 6 O at 1.83 to 1.95 Å [AlO₆ octahedron, angles 82 to 98°]. Al3 has 6 O (2 at 1.87, 2 at 1.90 and 2 at 1.96 Å) [AlO₆ octahedron, angles 82 to 98°]. H1 and H2 have 1 O at 1.02 to 1.03 Å, and face 1 O at 1.59 to 1.64 Å (O–H···O 172 to 175°). H3 has 1 O at 1.04 Å, and faces 1 O at 1.48 Å (O–H···O 177°). Si1, Si2 and Si3 have 4 O at 1.59 to 1.66 Å [SiO₄ tetrahedron, angles 102 to 114°]. O1 has 1 H at 1.03 Å, 2 Al at 1.87 Å (Al–O–Al 99°) and 1 Mn at 2.24 Å. O2 and O3 have 1 H at 1.02 to 1.04 Å and 2 Al at 1.83 to 1.88 Å (Al–O–Al 98 to 102°). O4 has 1 H at 1.48 Å on another atom, 1 Si at 1.59 Å and 1 Mn at 2.02 Å (Si–O–Mn 132°). O5 and O8 have 1 Si at 1.64 to 1.66 Å, 2 Al at 1.90 to 1.95 Å and 1 Mn at 2.34 to 2.60 Å. O6 has 2 Si at 1.65 and 1.66 Å (124° apart) and 1 Mn at 2.37 Å. O7 has 1 Si at 1.63 Å and 2 Al at 1.89 Å. O9 and O11 have 1 Si at 1.61 Å, 1 Al at 1.86 to 1.88 Å and 1 Mn at 2.07 to 2.10 Å. O10 has 1 Si at 1.66 Å, 1 Al at 1.96 Å (Si–O–Al 127°) and 2 Mn at 2.24 Å. The shortest Al–Al distance is 2.84 Å, Si–Si 2.92 Å, Al–Si 2.94 Å, Mn–Si 3.02 Å, Mn–Al 3.16 Å and Mn–Mn 3.20 Å.", "Formation energy: −2.608 eV per atom, from α-Mn (space group I-43m), fcc Al (space group Fm-3m), H₂ molecules, Si (space group Fd-3m) and O₂ molecules.", "Magnetism: antiferromagnetic, with no net moment. Spins are opposed in all of the Mn1–Mn2 pairs at 3.20 Å and in half at 4.62 Å. The moments within atomic spheres, whose radii are about 0.4 of each atom's shortest bond and so grow with it, are Mn1 ±3.95, Mn2 ±4.06, O4 ±0.04, O9 ±0.03, O11 ±0.04 μB.", "This is the lowest state found from 22 collinear starts. On the structure relaxed from parallel spins, rougher runs with fewer k-points give the states these energies in meV per Mn, by the share of Mn1–Mn2 pairs that are opposed: this order (all at 3.23 Å, half at 4.63 Å and all at 6.41 Å), −16.6; all at 3.23 Å, half at 4.63 Å and none at 6.41 Å, −16.5; all at 3.23 Å, none at 4.63 Å and all at 6.41 Å, −14.1; all at 3.23 Å, all at 4.63 Å and none at 6.41 Å, −13.4; parallel, 0. With each relaxed and with the full k-points, this state lies 17.3 meV per Mn below parallel spins. The list leaves out further states, from −13.1 up.", "Band gap (LDA): 2.01 eV, direct. That is in the zone of the magnetic cell, which is twice as large as the crystal's primitive cell and folds its bands."]}, "run_times": {"this_calculation": ["The learned potential PET-OMat, first guess at the structure, which DFT may not use (50 atoms): 17 s on 4 vCPUs (AMD EPYC).", "LDA single point, 19 runs (spin-polarised): from 10 s (100 atoms, 8 k-points, light settings) to 44 s (100 atoms, 48 k-points) on 16 vCPUs, summing to 5.5 min.", "LDA single point, 9 runs (50 atoms, spin-polarised, light settings): from 46 s to 73 s (both of those: 18 k-points) on 4 vCPUs (Intel Xeon), summing to 8.9 min.", "LDA relaxation, 2 runs (spin-polarised): 16 s (50 atoms, 24 k-points, 7 steps) and 39 s (100 atoms, 12 k-points, 6 steps) on 16 vCPUs.", "LDA single point with band energies, 2 runs (100 atoms, 48 k-points, spin-polarised): 2.5 min (bands at 80 k-points) and 3.4 min (bands at 28 k-points) on 16 vCPUs.", "Together these used 3.9 vCPU-hours."]}}